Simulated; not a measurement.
{"formula": "Cs2Cd2Se2S", "space_group": "C2/m", "property": "effective masses", "method": {"name": "r²SCAN+rVV10 without spin–orbit coupling or phonons, as the bare bands' conductivity masses, averaged over each edge's carriers at 300 K", "program": "The DFT code and BoltzTraP2 26.3.1", "known_error": "In our tests against HSE06 with spin–orbit coupling, r²SCAN's mean masses were 8% off for the electrons of 12 semiconductors and 13% off for the holes of nine, which were mostly too light."}, "notes": ["A carrier's mass is the harmonic mean over directions.", "The distance to the next band is the least at one k-point, among the states within 0.1 eV of the edge.", "The remaining notes are on the crystal's structure and ground state.", "The gap in r²SCAN+rVV10 is typically 20 to 30% too narrow, by our tests."], "structure": {"cell": {"a": 14.252, "b": 4.4, "c": 8.711, "beta": 122.62}, "sites": [["Cs", "4i", 0.4371, 0, 0.6627], ["Cd", "4i", 0.1932, 0, 0.0742], ["Se", "4i", 0.1876, 0, 0.7515], ["S", "2a", 0, 0, 0]], "relaxed_in": "r²SCAN+rVV10", "starting_structure": "a calculated one from the Alexandria database"}, "values": {"electron_mass_mₑ": 0.27, "electron_masses_by_direction_mₑ": {"along b": 0.24, "at 9° from a": 0.25, "at 9° from the normal to the ab plane": 0.36}, "electron_density_of_states_mass_mₑ": 0.27, "effective_density_of_conduction_states_at_300_K_per_cm3": 3.5e+18, "conduction_bottom_at": "Γ", "distance_to_the_next_conduction_band_eV": 1.22, "hole_mass_mₑ": 1.4, "hole_masses_by_direction_mₑ": {"along b": 0.56, "at 16° from the normal to the ab plane": 2.5, "at 16° from a": 20}, "hole_density_of_states_mass_mₑ": 2.2, "effective_density_of_valence_states_at_300_K_per_cm3": 8.4e+19, "valence_top_at": "Γ", "distance_to_the_next_valence_band_eV": 0.17}, "ground_state": {"method": "r²SCAN+rVV10", "program": "dft", "energy_above_hull_meV_per_atom": 19, "magnetic_order": "none"}, "run_times": {"this_property": ["r²SCAN+rVV10 single point with band energies, 2 runs (7 atoms, 45 k-points): 9 s (bands at 13 k-points) and 15 s (bands at 69 k-points) on 4 vCPUs (Intel Xeon).", "r²SCAN+rVV10 single point with band energies, 4 runs (7 atoms, 45 k-points): from 9 s (bands at 283 k-points) to 13 s (bands at 320 k-points) on 16 vCPUs (Intel Xeon), summing to 44 s.", "BoltzTraP2, band interpolation and Boltzmann transport (7 atoms, 4 bands, 596 irreducible k-points): 21 s on 4 vCPUs (AMD EPYC).", "Together these used 15 vCPU-minutes."]}}